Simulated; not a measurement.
{"formula": "TlVTeO6", "space_group": "P312", "property": "effective masses", "method": {"name": "r²SCAN without spin–orbit coupling or phonons, as the bare bands' conductivity masses, averaged over each edge's carriers at 300 K", "program": "The DFT code and BoltzTraP2 26.3.1"}, "notes": ["A carrier's mass is the harmonic mean over directions.", "The distance to the next band is the least at one k-point, among the states within 0.1 eV of the edge.", "Values are capped at 50 mₑ. A heavier mass is only rough, and the interpolation's noise can make it far too light."], "caution": "Some of these results are doubtful; see the notes after them.", "structure": {"cell": {"a": 5.122, "c": 6.125}, "sites": [["Tl", "1a", 0, 0, 0], ["V", "1d", "1/3", "2/3", 0.5], ["Te", "1f", "2/3", "1/3", 0.5], ["O", "6l", 0.0072, 0.3977, 0.6759]], "relaxed_in": "r²SCAN", "starting_structure": "a calculated one from the Alexandria database"}, "values": {"electron_mass_mₑ": 1.2, "electron_masses_by_direction_mₑ": {"in the ab plane": 0.8, "along c": "over 50"}, "electron_density_of_states_mass_mₑ": 2.3, "effective_density_of_conduction_states_at_300_K_per_cm3": 8.8e+19, "conduction_bottom_at": "A", "distance_to_the_next_conduction_band_eV": 0.9, "hole_mass_mₑ": 0.74, "hole_masses_by_direction_mₑ": {"in the ab plane": 1.3, "along c": 0.39}, "hole_density_of_states_mass_mₑ": 0.85, "effective_density_of_valence_states_at_300_K_per_cm3": 2e+19, "valence_top_at": "A", "distance_to_the_next_valence_band_eV": 1.53}, "ground_state": {"method": "r²SCAN", "program": "dft", "energy_above_hull_meV_per_atom": 72, "magnetic_order": "none"}, "notes_on_the_results": {"notes": ["Electrons, whose edge lies at A: 0.80 mₑ in the ab plane and 120 along c, with a harmonic mean of 1.20. Their density-of-states mass, with all bands and valleys, is 2.32 mₑ. At the edge's own wavevector, the next band lies 1.00 eV higher. Among the states within 0.1 eV of the edge, that vertical distance falls to about 0.90 eV.", "The gap of these bands, 0.49 eV, is well under HSE06's with spin–orbit coupling, 1.25, so their edges may be other states than the real ones, or have other shapes.", "The remaining notes are on the crystal's structure and ground state.", "The crystal lies 72 meV per atom above another structure of this formula, one built by analogy with a form of CsVTeO₆, in space group Ima2.", "In r²SCAN, a gap as narrow as this crystal's is often half the real one, or less."], "on_the_method": {"known_error": "These bands' gap is far from HSE06's, which our tests don't cover, and a light band's mass can then be off by a factor of two or more."}}, "run_times": {"this_property": ["r²SCAN single point with band energies, 3 runs (9 atoms, 180 k-points): from 12 s (bands at 55 k-points) to 14 s (bands at 164 k-points) on 4 vCPUs (AMD EPYC), summing to 39 s.", "r²SCAN single point with band energies, 2 runs (9 atoms, 180 k-points, bands at 320 k-points): 9 to 11 s each on 16 vCPUs.", "BoltzTraP2, band interpolation and Boltzmann transport (9 atoms, 2 bands, 328 irreducible k-points): 9 s on 4 vCPUs (Intel Xeon).", "Together these used 8.5 vCPU-minutes."]}}